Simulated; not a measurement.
{"formula": "FrClF4", "space_group": "Immm", "property": "band gap", "method": {"name": "HSE06, without phonons or spin–orbit coupling, but for the values that name the coupling", "program": "dft"}, "notes": ["The change that spin–orbit coupling makes to the gap is from HSE06 made self-consistent with it.", "Coordinates of k are in the reciprocal axes of the conventional cell.", "The remaining notes are on the crystal's structure and ground state.", "Nearly all the compounds of Fr from which the hull is built are copies of like elements' compounds, so a missing competing phase is likelier than usual."], "values": {"band_gap_eV": 5.53, "gap_type": "direct", "valence_top_at": "zone-boundary point k = (0, 0, 1)", "conduction_bottom_at": "zone-boundary point k = (0, 0, 1)", "least_direct_gap_eV": 5.53, "band_gap_with_spin_orbit_eV": 5.5, "least_direct_gap_with_spin_orbit_eV": 5.5}, "structure": {"cell": {"a": 5.656, "b": 6.939, "c": 12.148}, "sites": [["Fr", "4i", 0, 0, 0.217], ["Cl", "2b", 0, 0.5, 0.5], ["Cl", "2d", 0.5, 0, 0.5], ["F", "4g", 0, 0.2395, 0], ["F", "4j", 0.5, 0, 0.3494], ["F", "8l", 0, 0.3171, 0.3931]], "relaxed_in": "r²SCAN", "starting_structure": "a guess, made by putting other elements into another crystal's structure, with its cell estimated from like compounds, by learned potentials and a fit to DFT's volumes"}, "ground_state": {"method": "r²SCAN", "program": "dft", "energy_above_hull_meV_per_atom": 0, "band_gap_eV": 4.05, "band_gap_with_spin_orbit_eV": 4.03, "magnetic_order": "none"}, "notes_on_the_results": {"on_the_method": {"known_error": "In our tests on ten ionic halides to which it gave 4 to 6 eV, HSE06 was 1.1 to 2.6 eV narrower than the measured band gap."}}, "run_times": {"this_property": ["HSE06 single point with band energies (12 atoms, 32 k-points, bands at 3 k-points): 16 s on 16 vCPUs (Intel Xeon).", "HSE06 single point (12 atoms, 16 k-points): 6 s on 16 vCPUs (AMD EPYC).", "HSE06+SOC single point (12 atoms, 16 k-points): 81 s on 32 vCPUs (Intel Xeon).", "Together these used 49 vCPU-minutes."]}}